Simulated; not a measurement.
{"formula": "Zr2Fe7", "space_group": "C2/m", "property": "magnetic ground state among collinear orders", "method": {"name": "r²SCAN", "program": "dft", "known_error": "On metals of V to Ni other than oxides and halides in our tests, it told rightly whether a magnet has a net moment or is an antiferromagnet in 82 of 96, made strong magnets' net moments 14% too large on average, and gave moments to 13 of 22 that have no magnetic order. Its competing phases and elements may have used any of our builds. Put on one zero, their energies agreed within 0.13 meV per atom in nine of ten, but about one magnetic run in fifty ended in another state."}, "notes": ["The moments are spins alone, and a site's is that within a sphere whose radius is about 0.4 of its atom's shortest bond.", "A label such as Fe1 counts that element's sites, in the structure's order.", "Moments that are too large can reverse the polarisation's sign, as they do in iron.", "r²SCAN puts the magnetic metals Cr, Fe and Co too low in energy beside many of their compounds, so one that has been made can seem unstable, most of all where that element is among its competing phases.", "In our tests r²SCAN made most magnetic metals' net moments too large, a few by over half. A weak moment can be several times too large, and even a large one may not be real."], "caution": "Some of these results are doubtful; see the notes after them.", "values": {"magnetic_order": "ferrimagnetic", "kind_of_order_is_decided_in_this_method": true, "net_moment_μB_per_formula_unit": 15.56, "magnetisation_T": 1.44, "site_moments_μB": {"Zr": -0.58, "Fe1": 2.48, "Fe2": 2.51, "Fe3": 2.74}, "spin_polarisation_at_fermi_level_percent": -16, "list_of_orders": [{"order": "parallel spins on Fe1, Fe2 and Fe3 with Zr opposed", "energy_meV_per_magnetic_atom": 0}, {"order": "spins opposed in none of the Fe2–Fe2 pairs at 2.43 Å, all of the Fe3–Fe3 pairs at 2.49 Å, all at 2.53 Å, none of the Fe2–Fe3 pairs at 2.54 Å and all of the Fe2–Fe2 pairs at 6.18 Å", "energy_meV_per_magnetic_atom": 82}, {"order": "spins opposed in none of the Fe2–Fe2 pairs at 2.43 Å, none of the Fe3–Fe3 pairs at 2.49 Å, none at 2.53 Å, all of the Fe2–Fe3 pairs at 2.54 Å and none of the Fe2–Fe2 pairs at 6.18 Å", "energy_meV_per_magnetic_atom": 229}, {"order": "spins opposed in all of the Fe2–Fe2 pairs at 2.43 Å, half of the Fe3–Fe3 pairs at 2.49 Å, half at 2.53 Å, half of the Fe2–Fe3 pairs at 2.54 Å and half of the Fe2–Fe2 pairs at 6.18 Å", "energy_meV_per_magnetic_atom": 296}]}, "structure": {"cell": {"a": 4.853, "b": 8.469, "c": 6.354, "beta": 105.22}, "sites": [["Zr", "4i", 0.0904, 0, 0.2599], ["Fe", "2b", 0, 0.5, 0], ["Fe", "4e", 0.25, 0.25, 0], ["Fe", "8j", 0.1184, 0.3334, 0.3449]], "relaxed_in": "r²SCAN", "starting_structure": "a calculated one from the Open Quantum Materials Database"}, "ground_state": {"method": "r²SCAN", "program": "dft", "energy_above_hull_meV_per_atom": 29}, "notes_on_the_results": {"notes": ["By their coarse meshes of k-points, the list's energies can be several meV off.", "The polarisation is averaged over about 0.1 eV, and is negative since it favours the minority spin.", "The crystal's relaxation began in space group C2/m with 18 atoms in the primitive cell, and ended within 0.03 Å of a smaller cell in that group.", "This is the lowest state found from 15 collinear starts. The list's distances and energies, per Fe, are from rougher runs with fewer k-points, on the structure relaxed from parallel spins. With the two compared states relaxed and with the full k-points, the best other state whose large spins aren't parallel lies 73 meV per Fe higher. The list leaves out further states, from +280 up."]}}